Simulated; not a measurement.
{"formula": "FeCoPd2", "space_group": "Cm", "property": "magnetic ground state among collinear orders", "method": {"name": "r²SCAN", "program": "dft", "known_error": "On metals of V to Ni other than oxides and halides in our tests, it told rightly whether a magnet has a net moment or is an antiferromagnet in 82 of 96, made strong magnets' net moments 14% too large on average, and gave moments to 13 of 22 that have no magnetic order. Its competing phases and elements may have used any of our builds. Put on one zero, their energies agreed within 0.13 meV per atom in nine of ten, but about one magnetic run in fifty ended in another state."}, "notes": ["The moments are spins alone, and a site's is that within a sphere whose radius is about 0.4 of its atom's shortest bond.", "A label such as Pd1 counts that element's sites, in the structure's order.", "Moments that are too large can reverse the polarisation's sign, as they do in iron.", "r²SCAN puts the magnetic metals Cr, Fe and Co too low in energy beside many of their compounds, so one that has been made can seem unstable, most of all where that element is among its competing phases.", "In our tests r²SCAN made most magnetic metals' net moments too large, a few by over half. A weak moment can be several times too large, and even a large one may not be real."], "caution": "Some of these results are doubtful; see the notes after them.", "values": {"magnetic_order": "ferromagnetic", "kind_of_order_is_decided_in_this_method": true, "net_moment_μB_per_formula_unit": 5.8, "magnetisation_T": 1.26, "site_moments_μB": {"Fe": 3.24, "Co": 2.14, "Pd1": 0.32, "Pd2": 0.34}, "spin_polarisation_at_fermi_level_percent": -50, "list_of_orders": [{"order": "parallel spins", "energy_meV_per_magnetic_atom": 0}, {"order": "spins opposed in none of the Co–Fe pairs at 2.39 Å, none at 3.25 Å, all at 3.45 Å and none at 6.20 Å", "energy_meV_per_magnetic_atom": 70}, {"order": "spins opposed in none of the Co–Fe pairs at 2.39 Å, all at 3.25 Å, none at 3.45 Å and all at 6.20 Å", "energy_meV_per_magnetic_atom": 93}, {"order": "spins opposed in none of the Co–Fe pairs at 2.39 Å, all at 3.25 Å, all at 3.45 Å and all at 6.20 Å", "energy_meV_per_magnetic_atom": 116}, {"order": "spins opposed in all of the Co–Fe pairs at 2.39 Å, all at 3.25 Å, none at 3.45 Å and all at 6.20 Å (1.7 μB on Co)", "energy_meV_per_magnetic_atom": 327}, {"order": "Co opposed to Fe (spins opposed in all of the Co–Fe pairs at 2.39 Å, all at 3.25 Å, all at 3.45 Å and all at 6.20 Å) (1.7 μB on Co)", "energy_meV_per_magnetic_atom": 338}]}, "structure": {"cell": {"a": 9.109, "b": 2.761, "c": 4.5, "beta": 108.5}, "sites": [["Fe", "2a", 0, 0, 0], ["Co", "2a", 0.2876, 0, 0.7162], ["Pd", "2a", 0.532, 0, 0.523], ["Pd", "2a", 0.7549, 0, 0.1961]], "relaxed_in": "r²SCAN", "starting_structure": "a calculated one from the Alexandria database"}, "ground_state": {"method": "r²SCAN", "program": "dft", "energy_above_hull_meV_per_atom": 81}, "notes_on_the_results": {"notes": ["By their coarse meshes of k-points, the list's energies can be several meV off.", "The polarisation is averaged over about 0.1 eV, and is negative since it favours the minority spin.", "This is the lowest state found from 15 collinear starts. The list's distances and energies, per Fe or Co atom, are from rougher runs with fewer k-points, on the structure relaxed from parallel spins. With the two compared states relaxed and with the full k-points, the best other state lies 68 meV per Fe or Co atom higher. The list leaves out further states, from +226 up."]}}